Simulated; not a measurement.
{"formula": "Tm3InS6", "space_group": "Pnnm", "property": "orbital make-up of the electronic states", "method": {"name": "r²SCAN, with Löwdin's projections of the states", "program": "our DFT code", "known_error": "In our tests on 61 crystals, our DFT code and VASP agreed within 0.05 eV on a centre and 1 point on a share nine times in ten, but another choice of orbitals often changes a share by 10 to 60% of itself, and typically moves a centre by 0.1 eV, or by 0.3 for an early metal's d and 0.7 for a metal's p."}, "notes": ["Our DFT code projects the states on free atoms' orbitals, made orthogonal by Löwdin's method, and our own script averages over energy, so counts and shares are approximate.", "A shell's centre is the mean energy of the middle 80% of its filled states, over all its element's atoms, and its marks are the means around their 10% and 90% points. Its count includes its share of the bonds, so a formally empty shell has one too.", "Energies are from the valence-band top, and states are counted down to −17 eV. A shell may have gaps between its marks, so its centre is a mean and needn't be a level. Weight in a distant band can pull a mark far out, and the centre too.", "The shares of the highest filled and the lowest empty state are means over any states that are degenerate with them. Those within 0.3 eV can differ, since a flatter band nearby can outweigh that state.", "The rest of the states lies in shells that aren't named, such as most elements' outer s, or in no orbital, as between the atoms. Most metals' empty p shells aren't projected on, so their neighbours' counts and shares take in part of that weight.", "The d shell of Tm is wide enough to take in part of the neighbours' states, so its weight in the filled states can be too high.", "These states are calculated without spin–orbit coupling, which would split In 5p.", "The remaining notes are on the crystal's structure and ground state.", "Tm is calculated as trivalent, with its 4f electrons held in the core, so their moment and levels are left out. Its PAW file is pslibrary's, regenerated with an added f projector that was set by agreement with VASP.", "Tm's empty 4f level may really lie below the conduction band, and narrow the gap.", "The gap in r²SCAN is typically 20 to 30% too narrow, by our tests."], "values": {"filled_shells": {"Tm 5d": {"electrons_per_atom": 1.8, "centre_eV": null, "lower_mark_eV": null, "upper_mark_eV": -1.2}, "In 5s": {"electrons_per_atom": 0.9, "centre_eV": -6.41, "lower_mark_eV": -13.0, "upper_mark_eV": -2.7}, "In 5p": {"electrons_per_atom": 1.6, "centre_eV": null, "lower_mark_eV": null, "upper_mark_eV": -1.7}, "S 3p": {"electrons_per_atom": 4.7, "centre_eV": -2.46, "lower_mark_eV": -4.6, "upper_mark_eV": -0.8}}, "shares_within_0.3_eV_of_the_valence_band_top_percent": {"S 3p": 91, "Tm 5d": 4, "In 5p": 1, "the rest": 3}, "shares_within_0.3_eV_of_the_conduction_band_bottom_percent": {"Tm 5d": 80, "S 3p": 10, "In 5s": 1, "the rest": 8}, "shares_of_the_highest_filled_state_percent": {"S 3p": 94, "Tm 5d": 3, "the rest": 3}, "shares_of_the_lowest_empty_state_percent": {"Tm 5d": 82, "S 3p": 8, "In 5s": 1, "the rest": 9}}, "structure": {"cell": {"a": 13.333, "b": 16.329, "c": 3.788}, "sites": [["Tm", "4g", 0.2492, 0.1079, 0], ["Tm", "4g", 0.3101, 0.8541, 0], ["Tm", "4g", 0.4618, 0.2749, 0], ["In", "2a", 0, 0, 0], ["In", "2c", 0, 0.5, 0], ["S", "4g", 0.1115, 0.8806, 0], ["S", "4g", 0.1132, 0.2544, 0], ["S", "4g", 0.1821, 0.7126, 0], ["S", "4g", 0.1938, 0.479, 0], ["S", "4g", 0.4028, 0.5881, 0], ["S", "4g", 0.4806, 0.1058, 0]], "relaxed_in": "r²SCAN", "starting_structure": "a calculated one from the Materials Project"}, "ground_state": {"method": "r²SCAN", "program": "our DFT code", "energy_above_hull_meV_per_atom": 33, "magnetic_order_without_4f_moments": "none"}, "notes_on_the_results": {"notes": ["Part of Tm 5d lies far down, among the s bands, which pull its lower mark down to −12.1 eV, and can pull its centre too, which comes out at −3.95 eV, so neither is given as a value.", "Part of In 5p lies far down, among the s bands, which pull its lower mark down to −12.8 eV, and can pull its centre too, which comes out at −6.54 eV, so neither is given as a value.", "The remaining notes are on the crystal's structure and ground state.", "The crystal's relaxation began in space group P2_12_12 with 40 atoms in the primitive cell, and ended within 0.03 Å of the higher symmetry of space group Pnnm."]}, "run_times": {"this_property": ["Our DFT code, r²SCAN single point with density of states (40 atoms, 63 k-points, 300-point k-mesh for the density of states): 5.4 min on 16 vCPUs (AMD EPYC)."]}}